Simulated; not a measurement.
{"formula": "FePt", "space_group": "P4/mmm", "property": "phonon-limited electrical resistivity", "method": {"name": "Harmonic phonons and their coupling to each spin's electrons by linear response in PBEsol, without spin–orbit coupling, and then the Boltzmann equation with the spins held in the ground state's order, whose result our own script scales to the converged plasma energies", "program": "dft", "known_error": "It leaves out magnons and disorder of the spins, and in our tests it gave 0.24 to 0.79 times the measured resistivities of seven magnets that are ordered at 300 K, and Fe's current a polarisation of 21%, against 77% measured in a film (arXiv:2412.20531)."}, "notes": ["The mesh of phonons stands for a supercell 13 Å wide.", "The resistivity that is given without an axis is the inverse of the conductivity's mean over directions, any mean free path is a mean too, and each plasma energy a root mean square.", "The current is shared between the spins by Ziman's formula, as if only phonons scattered, and no collision flipped a spin.", "Magnons and disorder of the spins are left out. They add to the resistivity and mix the two spins' currents, the more so the nearer the ordering temperature is, which isn't calculated here. Spin–orbit coupling, which mixes the spins, is left out too, and may matter with Pt.", "A magnet's phonons are interpolated plainly, with no correction from the mesh for the Fermi surface, which can put λ a fifth or more off.", "These numbers are for spins that are held in order, which can itself make directions differ. If the real crystal orders only below 300 K, or not at all, then at 300 K its current isn't polarised, and any disordered moments may scatter more than the phonons do.", "It's in PBEsol since the DFT code's linear response in r²SCAN doesn't take magnets.", "The remaining notes are on the crystal's structure and ground state.", "r²SCAN can give a metal moments that are too large, or that the real one lacks, and can choose the wrong order."], "caution": "Some of these results are doubtful; see the notes after them.", "structure": {"cell": {"a": 2.732, "c": 3.726}, "sites": [["Fe", "1a", 0, 0, 0], ["Pt", "1d", 0.5, 0.5, 0.5]], "relaxed_in": "r²SCAN", "starting_structure": "a measured one from the Crystallography Open Database"}, "values": {"resistivity_300K_microohm_cm": 3.9, "resistivity_by_axis_300K_microohm_cm": {"a": 3.7, "c": 4.5}, "current_weighted_mean_free_path_300K_nm": 35, "currents_spin_polarisation_towards_the_majority_percent": 78, "largest_size_of_that_polarisation_along_any_direction_percent": 80, "carriers_by_spin": {"majority": {"plasma_energy_eV": 5.4, "states_at_fermi_level_per_eV_per_atom": 0.2, "electron_phonon_coupling_lambda": 0.13, "transport_electron_phonon_coupling": 0.12}, "minority": {"plasma_energy_eV": 3.9, "states_at_fermi_level_per_eV_per_atom": 0.42, "electron_phonon_coupling_lambda": 0.43, "transport_electron_phonon_coupling": 0.49}}}, "measured": ["The measured Curie temperature is 750 K (quoted by Sternik et al., arXiv:1501.05550, 2015)."], "ground_state": {"method": "r²SCAN", "program": "dft", "energy_above_hull_meV_per_atom": 0, "magnetic_order": "ferromagnetic"}, "notes_on_the_results": {"notes": ["The values aren't for the structure given, but for the one to which it relaxes again in PBEsol, where its volume is 3.5% smaller. The moments within its atoms' spheres are 12% smaller than the ground state's, and its net moment is 3.22 μB per formula unit, against the ground state's 3.56.", "Any mean free path isn't scaled to the converged plasma energies, and its convergence wasn't checked. With an eighth of the points on the mesh for the Fermi surface, the resistivity differs by up to 1%. For any spin that carries much of the current, the full mesh's density of states is within 3% of the converged one. The phonons' own mesh wasn't refined."]}, "run_times": {"this_property": ["PBEsol single point (2 atoms, 294 k-points, spin-polarised): 1 s on 4 vCPUs (AMD EPYC).", "PBEsol relaxation, 2 runs (2 atoms, spin-polarised): 13 s (3,042 k-points, 6 steps) and 20 s (7,776 k-points, 4 steps) on 4 vCPUs (AMD EPYC).", "PBEsol DFPT electron–phonon coupling with its ground state and Boltzmann resistivity (2 atoms, 1,728 k-points, 64-point q-mesh, 32,768-point fine k- and q-mesh, spin-polarised): 12 min on 16 vCPUs (Intel Xeon).", "Together these used 3.2 vCPU-hours."]}}